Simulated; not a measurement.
{"formula": "BaCeCrN4", "space_group": "P2_1/m", "property": "relaxed structure and formation energy", "method": {"name": "r²SCAN", "program": "dft", "known_error": "On compounds other than oxides and halides in our tests, it missed measured formation enthalpies by 0.06 eV per atom and volumes by 1.6% on average. Its competing phases and elements may have used any of our builds. Put on one zero, their energies agreed within 0.13 meV per atom in nine of ten, but about one magnetic run in fifty ended in another state."}, "notes": ["A learned potential took the relaxation's first steps, and DFT finished it. No distortion of lower symmetry was looked for, except any that an order of spins or orbitals brings, so the crystal may be unstable against one.", "The hull is built from a list of measured and predicted phases of these elements, in the same method. Most of those were relaxed by a learned potential and then loosely by DFT, which in a few left the potential's cell as it was.", "In our tests the cohesive energies of 22 transition metals missed by 0.4 eV per atom on average, and a compound carries its elements' errors in proportion.", "A label such as N1 counts that element's sites, in the structure's order.", "The formation energy is relative to bcc Ba, fcc Ce, antiferromagnetic bcc Cr and N₂ molecules.", "Our list of phases has no other structure of this formula, so none was compared.", "The gap in r²SCAN is typically 20 to 30% too narrow, by our tests."], "structure": {"cell": {"a": 5.817, "b": 5.62, "c": 7.403, "beta": 107.29}, "sites": [["Ba", "2e", 0.2165, 0.25, 0.426], ["Ce", "2e", 0.2729, 0.25, 0.9479], ["Cr", "2e", 0.7318, 0.25, 0.828], ["N", "2e", 0.9212, 0.25, 0.0505], ["N", "2e", 0.9217, 0.25, 0.6867], ["N", "4f", 0.4589, 0.5091, 0.1999]], "relaxed_in": "r²SCAN", "before_relaxation": {"source": "a calculated one from the Alexandria database", "space_group": "P2_1/m", "cell": {"a": 5.86, "b": 5.671, "c": 7.448, "beta": 107.04}, "sites": [["Ba", "2e", 0.2168, 0.25, 0.4245], ["Ce", "2e", 0.2748, 0.25, 0.9476], ["Cr", "2e", 0.7344, 0.25, 0.8287], ["N", "2e", 0.9253, 0.25, 0.051], ["N", "2e", 0.9251, 0.25, 0.6865], ["N", "4f", 0.4578, 0.5091, 0.1974]]}}, "values": {"formation_energy_eV_per_atom": -1.126, "energy_above_hull_meV_per_atom": 8, "cohesive_energy_eV_per_atom": 5.22, "band_gap_eV": 1.37, "gap_is_direct": false, "least_direct_gap_eV": 1.44, "density_g_per_cm3": 5.54, "volume_Å3_per_atom": 16.51, "magnetic_order": "none", "dimensions_of_bonding": 3, "is_polar": false, "nearest_neighbours_Å": {"Cr–N": 1.69, "Ce–N": 2.36, "Ba–N": 2.8}, "neighbours": {"Ba": "8 N at 2.80 to 3.16 Å", "Ce": "8 N (6 at 2.36 to 2.54 and 2 at 3.03 Å), 4 Cr (1 at 3.01, 1 at 3.05 and 2 at 3.27 Å), 2 Ba at 3.65 and 3.78 Å and 2 Ce at 3.78 Å [1 more N at 3.62 Å]", "Cr": "4 N (1 at 1.69, 2 at 1.72 and 1 at 1.73 Å) and 4 Ce (1 at 3.01, 1 at 3.05 and 2 at 3.27 Å) [CrN₄ tetrahedron, angles 104 to 116°]", "N1": "1 Cr at 1.69 Å, 3 Ce (1 at 2.38 and 2 at 3.03 Å) and 1 Ba at 2.80 Å", "N2": "1 Cr at 1.73 Å, 1 Ce at 2.36 Å and 3 Ba (1 at 2.94 and 2 at 2.97 Å)", "N3": "1 Cr at 1.72 Å, 2 Ce at 2.36 and 2.54 Å and 2 Ba at 2.88 and 3.16 Å"}, "shortest_distances_of_other_pairs_Å": {"Ba–Cr": 3.44}, "lowest_mixture_of_other_formulas": [{"formula": "Ce3CrN6", "space_group": "Cmc2_1", "share_of_atoms": 0.476, "formation_energy_eV_per_atom": -1.348, "structure_is_from": "Alexandria"}, {"formula": "Ba2CrN3", "space_group": "P-1", "share_of_atoms": 0.286, "formation_energy_eV_per_atom": -1.045, "structure_is_by_analogy": true}, {"formula": "Ba2Cr2N5", "space_group": "C2/c", "share_of_atoms": 0.214, "formation_energy_eV_per_atom": -0.901, "structure_is_from": "our own calculations"}, {"formula": "N2", "space_group": "Pa-3", "share_of_atoms": 0.024, "formation_energy_eV_per_atom": -0.016, "structure_is_from": "the Materials Project"}], "energy_above_that_mixture_meV_per_atom": 8}, "notes_on_the_results": {"notes": ["Through its 8 N, Ba shares faces with 2 Ce, edges with 4 Ba, 2 Ce and 3 Cr, and corners with 2 Ba, 4 Ce and 2 Cr. Through its 8 N, Ce shares faces with 2 Ba, edges with 2 Ba, 4 Ce and 4 Cr, and corners with 4 Ba and 2 Ce. Through its 4 N, Cr shares edges with 3 Ba and 4 Ce, and corners with 2 Ba.", "No moments survive from a start with parallel spins.", "The band gap is indirect, from a point near k = (0.05, 0.36, −0.06) to the zone-boundary point k = (0.5, 0, 0). The least direct gap lies at a point near k = (0, 0.39, 0). Here k is in the reciprocal axes of the conventional cell."]}, "run_times": {"relaxation_and_ground_state": ["The learned potential PET-OMat, first guess at the structure, which DFT may not use (14 atoms): 9 s on 4 vCPUs (AMD EPYC).", "r²SCAN single point, 2 runs (14 atoms): 17 s (160 k-points) and 42 s (36 k-points, spin-polarised) on 4 vCPUs.", "r²SCAN relaxation (14 atoms, 36 k-points, 6 steps): 26 s on 4 vCPUs (Intel Xeon).", "r²SCAN single point with band energies (14 atoms, 36 k-points, bands at 115 k-points): 8 s on 16 vCPUs (AMD EPYC).", "r²SCAN single point with band energies (14 atoms, 36 k-points, bands at 43 k-points): 29 s on 4 vCPUs (Intel Xeon).", "Together these used 10 vCPU-minutes."]}}